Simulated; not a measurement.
{"formula": "La3Ga5SnO14", "space_group": "P321", "property": "refractive index and optical absorption", "method": {"name": "r²SCAN by independent particles, moved to HSE06's gap, without excitons, local fields, phonons or spin–orbit coupling", "program": "dft", "known_error": "In our tests on 54 crystals with direct gaps over 1.2 eV, it missed the refractive index measured below the gap by 3% on average, while Abbe numbers were about a quarter too high, and absorption near the edge was often only half the measured."}, "notes": ["r²SCAN misplaces the f levels of La, so the transitions from or to them are unreliable.", "The remaining notes are on the crystal's structure and ground state.", "The gap in r²SCAN is typically 20 to 30% too narrow, by our tests."], "structure": {"cell": {"a": 8.281, "c": 5.167}, "sites": [["La", "3e", 0.4279, 0, 0], ["Ga", "2d", "1/3", "2/3", 0.4697], ["Ga", "3f", 0.7558, 0, 0.5], ["Sn", "1a", 0, 0, 0], ["O", "2d", "1/3", "2/3", 0.8191], ["O", "6g", 0.0828, 0.2266, 0.7585], ["O", "6g", 0.147, 0.6886, 0.3049]], "relaxed_in": "r²SCAN", "starting_structure": "a measured one from the Crystallography Open Database"}, "values": {"refractive_index_at_long_wavelengths": 1.88, "electronic_permittivity": 3.55, "refractive_index_at_589_nm": 1.91, "refractive_index_at_589_nm_by_polarisation": {"across c": 1.91, "along c": 1.92}, "birefringence_at_long_wavelengths": 0.016, "birefringence_at_589_nm": 0.016, "abbe_number": 44, "onset_of_direct_absorption_at_1_per_μm_eV": 5.28, "onset_above_band_gap_eV": 0.1, "onset_of_direct_absorption_at_10_per_μm_eV": 5.93, "direct_absorption_at_589_nm_per_μm": 0, "efficiency_of_an_ideal_solar_cell_0.5_μm_thick_by_direct_absorption_percent": 0.0}, "ground_state": {"method": "r²SCAN", "program": "dft", "energy_above_hull_meV_per_atom": 0, "magnetic_order": "none"}, "notes_on_the_results": {"notes": ["Every transition is moved up by 1.06 eV, which makes the least direct gap 5.27 eV, as in HSE06. The band gap in HSE06 is 5.18 eV, and without phonons nothing is absorbed between the two.", "The transition across r²SCAN's least direct gap, at Γ, is allowed: its Kane energy 2|p|²/m is 5.53 eV, as a mean over polarisations (6.7 across c and 3.2 along c). That is summed over the 3 transitions within about 0.03 eV of the lowest.", "The polarisations' onsets lie close together: their spread, from where one reaches 1 per μm to where all do, is 0.01 eV.", "Up to 12 eV, the mean ε₂, smoothed, has peaks of 1.0 at 6.2 eV, 4.4 at 8.6 eV and 4.1 at 10.4 eV.", "The onsets share the error of HSE06's gap. In our tests on crystals other than halides to which it gave 4 to 6 eV, HSE06 missed 14 measured band gaps by 0.4 eV on average, nearly always too narrow, and 28 edges of absorption by as much, either way."]}, "run_times": {"this_property": ["HSE06 single point with band energies (23 atoms, 36 k-points, bands at 1 k-point): 47 s on 16 vCPUs (AMD EPYC).", "r²SCAN single point with independent-particle optics, 2 runs (23 atoms, 72 k-points): 35 s (1 k-point for the optics, 76 empty bands) and 7.8 min (103 empty bands) on 4 vCPUs (AMD EPYC).", "Together these used 46 vCPU-minutes."]}}